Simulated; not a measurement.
{"formula": "Ba6BiSe4", "space_group": "Cmcm", "property": "Bader charges", "method": {"name": "r²SCAN+rVV10, with Bader's analysis of the density", "program": "our DFT code", "known_error": "In our tests on over 100 crystals, our DFT code's and VASP's mean charges of an element differed by 0.01 e in the median, and by about 0.3 e at most, in perchlorates, where our DFT code's match a calculation with all the electrons."}, "notes": ["Sites are numbered by element in the order of the structure's list, and are given only where an element's atoms differ by 0.05 e or more.", "A Bader charge is not an oxidation state: in a salt it's usually smaller, and in an alloy it also counts how the atoms share the space.", "Our own script averages the atoms' charges, and gives any maximum of the density on a bond between two like atoms of a non-metal or metalloid to those atoms.", "Electrons between the atoms, as in an electride, count as an atom's unless the density has a maximum there.", "The values leave out spin–orbit coupling.", "The remaining notes are on the crystal's structure and ground state.", "r²SCAN+rVV10 can give a metal moments that are too large, or that the real one lacks, and can choose the wrong order."], "caution": "The crystal's structure or ground state is in some doubt; see the notes after the results.", "values": {"mean_charges_e": {"Ba": 1.31, "Bi": -1.87, "Se": -1.46}, "charges_of_unlike_sites_e": {"Ba1": 1.42, "Ba2": 1.15, "Ba3": 1.42, "Ba4": 1.24}, "mean_basin_volumes_Å3": {"Ba": 31.6, "Bi": 64.7, "Se": 43.6}, "electrons_outside_the_atoms_per_formula_unit": 0.18}, "structure": {"cell": {"a": 4.77, "b": 15.32, "c": 23.694}, "sites": [["Ba", "4a", 0, 0, 0], ["Ba", "4c", 0, 0.1705, 0.25], ["Ba", "8f", 0, 0.2724, 0.5854], ["Ba", "8f", 0, 0.4559, 0.1643], ["Bi", "4c", 0, 0.8404, 0.25], ["Se", "8f", 0, 0.0926, 0.1227], ["Se", "8f", 0, 0.3621, 0.0412]], "relaxed_in": "r²SCAN+rVV10", "starting_structure": "a calculated one from the Alexandria database"}, "ground_state": {"method": "r²SCAN+rVV10", "program": "our DFT code", "energy_above_hull_meV_per_atom": 32, "magnetic_order": "ferromagnetic", "kind_of_order_is_decided_in_this_method": false}, "notes_on_the_results": {"notes": ["The density has maxima away from the nuclei, whose 0.18 electrons per formula unit belong to no atom.", "The remaining notes are on the crystal's structure and ground state.", "The magnetic order is undecided, since a rougher run with opposed spins, which are slight within the atomic spheres, ended near or below parallel spins and wasn't followed up.", "The ground state's bands, in r²SCAN+rVV10, touch or overlap only slightly, and that functional can close a real gap.", "Spin–orbit coupling takes the ground state's density of states at the Fermi level from 0.12 to 0.09 per eV per atom."]}, "run_times": {"this_property": ["Our DFT code, r²SCAN+rVV10 single point with Bader charges (22 atoms, 225 k-points, spin-polarised): 4.5 min on 16 vCPUs (AMD EPYC)."]}}